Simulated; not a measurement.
{"formula": "Hf3Mn2Au", "space_group": "P4/mmm", "property": "electric field gradients and quadrupole couplings", "method": {"name": "r²SCAN", "program": "dft", "known_error": "These runs use the DFT code's usual PAW data, as the ground state did."}, "notes": ["The gradients are for atoms at rest. Vzz is the tensor's principal value of largest size. A coupling is the size of eQVzz/h, for the isotope's tabulated quadrupole moment Q (Stone, IAEA, INDC(NDS)-0833, 2021). A site's number counts its element's sites in the structure's order.", "Spin–orbit coupling is left out, which can move the gradients at and beside Hf and Au. In our tests it moved some heavy elements' by next to nothing, and Bi's in Bi₂Se₃ by over half.", "The gradients are those of the magnetic state, whose order, uneven filling of the orbitals or slight distortion can give a site a gradient or an asymmetry that the structure's symmetry forbids. Where it makes a site's atoms differ, the largest is given. An NQR line leaves out the hyperfine field of that order, which would split it.", "The remaining notes are on the crystal's structure and ground state.", "r²SCAN can give a metal moments that are too large, or that the real one lacks, and can choose the wrong order.", "r²SCAN's large moments on Mn made several metals' volumes over 5% too large in our tests."], "caution": "Some of these results are doubtful; see the notes after them.", "structure": {"cell": {"a": 3.243, "c": 10.38}, "sites": [["Hf", "1a", 0, 0, 0], ["Hf", "2g", 0, 0, 0.3214], ["Mn", "2h", 0.5, 0.5, 0.1621], ["Au", "1d", 0.5, 0.5, 0.5]], "relaxed_in": "r²SCAN", "starting_structure": "a calculated one from the Alexandria database"}, "values": {"sites": {"Hf1": {"Vzz_1e21_V_per_m2": -3.83, "asymmetry": 0.0, "isotope": "177Hf", "quadrupole_coupling_size_MHz": 312, "highest_NQR_line_MHz": 66.9}, "Hf2": {"Vzz_1e21_V_per_m2": 2.63, "asymmetry": 0.0, "isotope": "177Hf", "quadrupole_coupling_size_MHz": 214, "highest_NQR_line_MHz": 45.8}, "Mn": {"Vzz_1e21_V_per_m2": 0.92, "asymmetry": 0.0, "isotope": "55Mn", "quadrupole_coupling_size_MHz": 7.31, "highest_NQR_line_MHz": 2.19}, "Au": {"Vzz_1e21_V_per_m2": -18.0, "asymmetry": 0.0, "Vzz_axis": "along c", "isotope": "197Au", "quadrupole_coupling_size_MHz": 238, "highest_NQR_line_MHz": 119}}}, "ground_state": {"method": "r²SCAN", "program": "dft", "energy_above_hull_meV_per_atom": 130, "magnetic_order": "antiferromagnetic"}, "notes_on_the_results": {"notes": ["By Löwdin's projections in the DFT code, Au's d orbitals hold 9.52 electrons, and dxy + dx²−y² − (dxz + dyz)/2 − dz² is +0.02, with z along the axis of Vzz. These counts move charge from anions to cations, so they compare only between sites with like neighbours, and to about 0.03 electron. A positive imbalance makes Vzz more positive, but uneven p orbitals, which aren't counted, often outweigh it.", "The gradient at Au is less sure than the known error says. Those of linear gold(I) were 11 to 38% too small, and those of square-planar gold(III) up to 1.9 mm/s off, most of all where the measured one is near zero.", "At Hf1, Hf2 and Mn, a coarser mesh of k-points may change the gradient by up to a quarter, or by 0.04 × 10²¹ V/m² where it is small."]}, "run_times": {"this_property": ["r²SCAN single point with electric field gradients (12 atoms, 900 k-points, spin-polarised): 93 s on 16 vCPUs (Intel Xeon).", "r²SCAN single point with electric field gradients on a coarser k-mesh as a check (12 atoms, 484 k-points, spin-polarised): 2.9 min on 4 vCPUs (Intel Xeon).", "r²SCAN single point (12 atoms, 484 k-points, spin-polarised): 43 s on 16 vCPUs (AMD EPYC).", "Together these used 48 vCPU-minutes."]}}